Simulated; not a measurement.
{"formula": "BaCuAgSb2", "space_group": "P4/nmm", "property": "plasma frequency and Fermi velocity", "method": {"name": "r²SCAN+rVV10", "program": "The DFT code and BoltzTraP2 26.3.1", "known_error": "In our tests on 28 metals, its plasma frequencies missed the measured ones by 13% in the median and were mostly too high, most of all in the magnets Fe and FeSn, at 1.7 and 2.6 times the measured."}, "notes": ["BoltzTraP2 interpolated the bands from 544 irreducible k-points. The sums over the Fermi surface are at 300 K, without spin–orbit coupling. The plasma frequency is Drude's, unscreened. All electrons are taken to have one mean free path λ, which isn't calculated. Correlations that make electrons heavier are left out."], "structure": {"origin_choice": 2, "cell": {"a": 4.756, "c": 10.965}, "sites": [["Ba", "2c", 0.25, 0.25, 0.2494], ["Cu", "2c", 0.25, 0.25, 0.6181], ["Ag", "2a", 0.75, 0.25, 0], ["Sb", "2b", 0.75, 0.25, 0.5], ["Sb", "2c", 0.25, 0.25, 0.8561]], "relaxed_in": "r²SCAN+rVV10", "starting_structure": "a calculated one from the Open Quantum Materials Database"}, "values": {"plasma_frequency_eV": 4.2, "rms_fermi_velocity_1e5_m_per_s": 6.96, "resistivity_times_mean_free_path_1e-16_ohm_m2": 21.2, "lowest_plasma_frequency_eV": 2.33, "highest_plasma_frequency_eV": 4.87, "resistivity_times_mean_free_path_along_best_axis_1e-16_ohm_m2": 16.0, "resistivity_times_mean_free_path_along_worst_axis_1e-16_ohm_m2": 58.3}, "ground_state": {"method": "r²SCAN+rVV10", "program": "dft", "energy_above_hull_meV_per_atom": 0, "magnetic_order": "none"}, "notes_on_the_results": {"notes": ["The plasma frequency is 4.87 eV in the ab plane and 2.33 along c, with a root mean square of 4.20. On their own k-mesh, these sums have 0.35 states per eV and atom at the Fermi level.", "The resistivity times λ is 16.0 × 10⁻¹⁶ Ω m² in the ab plane and 58.3 along c, with a harmonic mean of 21.2."]}, "run_times": {"this_property": ["r²SCAN+rVV10 single point with band energies, 7 runs (10 atoms, 192 k-points): from 9 s (bands at 40 k-points) to 29 s (bands at 320 k-points) on 16 vCPUs (AMD EPYC), summing to 2.1 min.", "BoltzTraP2, band interpolation and Boltzmann transport, 4 runs (10 atoms, 6 bands): from 4 s (40 irreducible k-points) to 7 s (544 irreducible k-points) on 4 vCPUs (Intel Xeon), summing to 22 s.", "Together these used 35 vCPU-minutes."]}}